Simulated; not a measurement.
{"formula": "Dy2O3", "space_group": "P-3m1", "property": "point defect", "of": {"defect": "O vacancy", "site": ["O", "1a", 0, 0, 0]}, "method": {"name": "HSE06 supercell at one k-point, with the atoms held where r²SCAN left them after a search in PBEsol, and corrected for its size", "program": "VASP 6.6.1, with our DFT code for the band gap and the permittivities, and pydefect 0.10.1 for the correction", "known_error": "Seven anion vacancies' levels were 0.5 eV from measured ones on average."}, "notes": ["Only the nearest neighbours are listed, so longer bonds may be left out.", "The remaining notes are on the crystal's structure and ground state.", "Dy is calculated as trivalent, with its 4f electrons held in the core, so their moment and levels are left out. Its PAW file is pslibrary's, regenerated with an added f projector that was set by agreement with VASP.", "The gap in r²SCAN is usually too narrow, but the 4f levels that are left out, above all Pr's and Tb's, can really lie inside a wide gap, and make the real one narrower still."], "caution": "Some of these results are doubtful; see the notes after them.", "structure": {"cell": {"a": 3.656, "c": 5.808}, "sites": [["Dy", "2d", "1/3", "2/3", 0.2491], ["O", "1a", 0, 0, 0], ["O", "2d", "1/3", "2/3", 0.6459]], "relaxed_in": "r²SCAN", "starting_structure": "a calculated one from the Open Quantum Materials Database"}, "values": {"host_band_gap_eV": 5.75, "stable_charges": [2, 0], "further_charges_may_be_stable": true, "transition_levels": [{"charges": "+2/0", "above_valence_band_eV": 4.29, "below_conduction_band_eV": 1.46}]}, "ground_state": {"method": "r²SCAN", "program": "our DFT code", "energy_above_hull_meV_per_atom": 44, "magnetic_order_without_4f_moments": "none"}, "notes_on_the_results": {"notes": ["Charges from +2 to 0 were calculated, in a supercell of 70 atoms whose images lie 9.7 Å apart. There, at one mean-value k-point, away from Γ, VASP relaxed eight defect structures with PBEsol, and then, with r²SCAN, the best at each charge that the defect held. A relaxation stops, often at its first step in the second functional, once it is predicted to gain under 4 meV more in the first or 8 meV in the second, and that gain is counted. One that runs out of steps may have up to 50 meV left. The size correction (after Kumagai and Oba) uses a static permittivity of 18.4 to 18.8 by axis. Of two sites it is on the one that is lowest at a charge of +2, by 0.68 eV in PBEsol. Its other charges were started only there, and on another site its levels may differ.", "VASP then ran HSE06 on three of the defect's structures and on the perfect cell, with the atoms held. Those are the states that were stable in r²SCAN or might become so, and the hybrid hasn't tested any other charge. The valence-band top is the perfect cell's highest level, moved by r²SCAN's step from its k-point to the true top, and the gap of 5.7 eV is HSE06's by our DFT code. The 4f electrons of Dy are held in the core, so any band edge, level or trapping that they would bring is left out.", "As the Fermi level rises through the gap, the defect's charge goes from +2 to 0. (+2/0) lies 4.29 eV above the valence-band top and 1.46 eV below the conduction-band bottom. It takes more than one electron at once (negative U), and there the charge +1 lies 0.50 eV higher. No negative state was found to be stable in the gap.", "Counting from the valence-band top, the study from r²SCAN's energies, in the same gap, has (+2/0) at 4.17 eV.", "At a charge of +2, one O atom nearby moves 1.0 Å towards the site, and then has 4 Dy at 2.18 to 2.35 Å, while 7 other O atoms move 0.5 to 1.0 Å. At a charge of 0, its 6 nearest Dy (at first 2.56 Å away) move about 0.05 Å outwards, and its 6 nearest O (at first 2.95 Å away) move by under 0.05 Å on average.", "No run was made at a negative charge, since the search stops where PBEsol shows no level of the defect's own for more electrons, so such a state isn't ruled out.", "HSE06 often makes so wide a gap too narrow, by a few tenths of an eV or, in the widest, by over 2 eV, so levels may lie further from one edge or both than is given, and one just inside the true gap may be missed.", "The remaining notes are on the crystal's structure and ground state.", "The crystal lies 44 meV per atom above another structure of this formula, one from the Materials Project in space group Ia-3."]}, "run_times": {"this_property": ["Our DFT code, r²SCAN single point (5 atoms, 196 k-points): 5 s on 4 vCPUs (AMD EPYC).", "Our DFT code, HSE06 single point with band energies (5 atoms, 100 k-points, bands at 3 k-points): 19 s on 16 vCPUs (AMD EPYC).", "Our DFT code, r²SCAN single point with band energies (5 atoms, 320 k-points, bands at 4 k-points): 5 s on 4 vCPUs (AMD EPYC).", "Our DFT code, r²SCAN DFPT Γ-point phonons, permittivity and Born charges with their ground state (5 atoms, 196 k-points, 256-point k-mesh for the field's response in a reduced basis, 864-point k-mesh for the sum of the electric susceptibility): 90 s on 4 vCPUs (AMD EPYC).", "pydefect, finite-size charge corrections, 9 runs: 2 to 3 s each on 4 vCPUs, summing to 21 s.", "Its runs, timed or not, include those on the perfect crystal, and the semilocal search for the defect's structures."]}}